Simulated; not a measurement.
{"formula": "Ba2Sr6Pt", "space_group": "Fm-3m", "property": "relaxed structure and formation energy", "method": {"name": "r²SCAN", "program": "our DFT code", "known_error": "On alloys and other crystals with few anions or none in our tests, it missed measured formation enthalpies by 0.05 eV per atom and volumes by 1.5% on average. Its competing phases and elements may have used one too. Put on one zero, their energies agreed within 0.13 meV per atom in nine of ten, but about one magnetic run in fifty ended in another state."}, "notes": ["A learned potential took the relaxation's first steps, and DFT finished it. No distortion of lower symmetry was looked for, except any that an order of spins or orbitals brings, so the crystal may be unstable against one.", "The values with spin–orbit coupling rest on a further run, with no atom moved and the spins started along c. All the others leave it out. In our tests on six compounds, our DFT code and VASP differed by 0.01 eV per atom on average in the coupling's effect on the formation energy.", "The hull is built from a list of measured and predicted phases of these elements, in the same method. Most of those were relaxed by a learned potential and then loosely by DFT, which in a few left the potential's cell as it was.", "In our tests the cohesive energies of 22 transition metals missed by 0.4 eV per atom on average, and a compound carries its elements' errors in proportion.", "The states at the Fermi level are averaged over about 0.1 eV.", "The formation energy is relative to bcc Ba, fcc Sr (ferromagnetic in r²SCAN, unlike the real metal; the moments lower that metal by about 8 meV per Sr atom) and fcc Pt.", "Our list of phases has no other structure of this formula, so none was compared."], "caution": "Some of these results are doubtful; see the notes after them.", "values": {"formation_energy_eV_per_atom": -0.271, "energy_above_hull_meV_per_atom": 5, "cohesive_energy_eV_per_atom": 2.55, "band_gap_eV": 0.0, "states_at_fermi_level_per_eV_per_atom": 0.7, "unenhanced_sommerfeld_coefficient_mJ_per_K2_per_mol_of_atoms": 1.64, "density_g_per_cm3": 3.49, "volume_Å3_per_atom": 52.57, "magnetic_order": "ferromagnetic", "kind_of_order_is_decided_in_this_method": true, "net_moment_μB_per_formula_unit": 0.39, "formation_energy_with_spin_orbit_eV_per_atom": -0.257, "band_gap_with_spin_orbit_eV": 0.0, "dimensions_of_bonding": 3, "is_polar": false, "nearest_neighbours_Å": {"Sr–Pt": 2.99, "Ba–Sr": 4.37}, "neighbours": {"Ba": "12 Sr at 4.37 Å [cuboctahedron]", "Sr": "1 Pt at 2.99 Å, 4 Sr at 4.23 Å and 4 Ba at 4.37 Å", "Pt": "6 Sr at 2.99 Å [octahedron]"}, "lowest_mixture_of_other_formulas": [{"formula": "Sr6Pt", "space_group": "Pnma", "share_of_atoms": 0.741, "formation_energy_eV_per_atom": -0.349, "structure_is_from": "Alexandria"}, {"formula": "Ba13Sr2", "space_group": "P-1", "share_of_atoms": 0.238, "formation_energy_eV_per_atom": -0.022, "structure_is_from": "Alexandria"}, {"formula": "Ba3Pt", "space_group": "R-3", "share_of_atoms": 0.021, "formation_energy_eV_per_atom": -0.579, "structure_is_from": "our own calculations"}], "energy_above_that_mixture_meV_per_atom": 5}, "structure": {"cell": {"a": 12.369}, "sites": [["Ba", "8c", 0.25, 0.25, 0.25], ["Sr", "24e", 0.2421, 0, 0], ["Pt", "4a", 0, 0, 0]], "relaxed_in": "r²SCAN", "before_relaxation": {"source": "a calculated one from the Alexandria database", "space_group": "Fm-3m", "cell": {"a": 12.291}, "sites": [["Ba", "8c", 0.25, 0.25, 0.25], ["Sr", "24e", 0.2436, 0, 0], ["Pt", "4a", 0, 0, 0]]}}, "notes_on_the_results": {"notes": ["The relaxed crystal is itself among the listed phases, one from Alexandria.", "DFT often gives a metal weak moments that the real one lacks, so this one's may not be real.", "Its states at the Fermi level have no value with spin–orbit coupling, since the ground state and the further runs with it and without it don't all have the same net moment, which may or may not be the coupling's doing."]}, "run_times": {"relaxation_and_ground_state": ["The learned potential PET-MAD, first guess at the structure, which DFT may not use (9 atoms): 9 s on 4 vCPUs (Intel Xeon).", "Our DFT code, r²SCAN single point, 6 runs: from 11 s (9 atoms, 4×4×4 k-mesh, light settings) to 2.0 min (18 atoms, 32 k-points, spin-polarised, light settings) on 4 vCPUs (AMD EPYC), summing to 4.5 min.", "Our DFT code, r²SCAN relaxation, 4 runs (9 atoms): from 9 s (6×6×6 k-mesh, 2 steps) to 24 s (5×5×5 k-mesh, spin-polarised, 5 steps) on 16 vCPUs (AMD EPYC), summing to 69 s.", "Our DFT code, r²SCAN single point with band energies (9 atoms, 6×6×6 k-mesh, bands at 32 k-points, spin-polarised): 22 s on 16 vCPUs (AMD EPYC).", "Our DFT code, r²SCAN single point with density of states (9 atoms, 4×4×4 k-mesh, 8×8×8 k-mesh for the density of states, spin-polarised): 12 s on 16 vCPUs (AMD EPYC).", "Our DFT code, r²SCAN+SOC single point with density of states (9 atoms, 4×4×4 k-mesh, 8×8×8 k-mesh for the density of states): 2.0 min on 16 vCPUs (AMD EPYC).", "Together these used 79 vCPU-minutes."]}}